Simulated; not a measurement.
{"formula": "AgAuSe2", "space_group": "C2/m", "property": "band gap", "method": {"name": "HSE06, without phonons or spin–orbit coupling, but for the values that name the coupling", "program": "dft", "known_error": "In our tests HSE06 closed several narrow gaps, of up to 0.3 eV, and an optical one of 0.75 eV. A zero can also be false where the real crystal has a lower symmetry."}, "notes": ["The calculation keeps the crystal's symmetry, so it could miss a gap that needs orbitals or charges to order, or atoms to pair.", "The remaining notes are on the crystal's structure and ground state.", "r²SCAN puts Cu's and Ag's filled d levels too high, so such a compound's gap is typically 0.6 to 1.1 eV too narrow, and can close."], "structure": {"cell": {"a": 8.01, "b": 3.721, "c": 6.772, "beta": 113.12}, "sites": [["Ag", "2a", 0, 0, 0], ["Au", "2d", 0, 0.5, 0.5], ["Se", "4i", 0.167, 0, 0.7467]], "relaxed_in": "r²SCAN", "starting_structure": "a calculated one from the Alexandria database"}, "values": {"band_gap_eV": 0.0, "band_gap_with_spin_orbit_eV": 0.0}, "ground_state": {"method": "r²SCAN", "program": "dft", "energy_above_hull_meV_per_atom": 0, "band_gap_eV": 0.0, "band_gap_with_spin_orbit_eV": 0.0, "magnetic_order": "none"}, "notes_on_the_results": {"notes": ["The valence and conduction bands overlap, by at least 0.14 eV.", "When HSE06 is made self-consistent with spin–orbit coupling, any gap is still under 0.05 eV."]}, "run_times": {"this_property": ["HSE06 single point with band energies (4 atoms, 196 k-points, bands at 7 k-points): 78 s on 16 vCPUs (AMD EPYC).", "HSE06 single point (4 atoms, 196 k-points): 64 s on 16 vCPUs (AMD EPYC).", "HSE06+SOC single point with band energies (4 atoms, 196 k-points, bands at 3 k-points): 2.3 min on 16 vCPUs (AMD EPYC).", "Together these used 74 vCPU-minutes."]}}